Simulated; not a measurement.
{"formula": "KNiH9C2O10", "space_group": "P-1", "property": "phonon spectrum", "method": {"name": "harmonic phonons by finite displacements in r²SCAN+U", "program": "Our DFT code for the forces and phonopy 4.13 for the interpolation, with our own scripts for the force constants and sums", "known_error": "In our tests of r²SCAN, 11 of 136 crystals with a measured structure had an imaginary mode, and in 7 crystals whose lowest mode was at 20i to 73i cm⁻¹, VASP's lay within 9 cm⁻¹ of it."}, "notes": ["The force constants are from frozen waves at 8 distinct wavevectors, on a superlattice that is at least 10 Å across.", "The LO–TO splitting is from Born charges and ε∞ found by perturbation theory in our DFT code with PBEsol+U, on the crystal as relaxed in PBEsol+U, with a U of 6.2 eV on Ni, so the longitudinal modes and the highest frequency are less sure than the rest.", "The optical frequencies at Γ are without the shift of the longitudinal modes.", "The zone's boundary is listed only where a wave doubles the cell.", "The dispersion's lines are in the reciprocal axes of the conventional cell, and run from Γ up to the wave that doubles the primitive cell. A point with * is interpolated, which is least sure for the lowest branches, and can make a real mode imaginary. At ζ = 0 the longitudinal modes have their shift for that direction.", "A negative frequency is an imaginary one.", "Wavevectors q are in the reciprocal axes of the conventional cell.", "The remaining notes are on the crystal's structure and ground state.", "In our tests on oxides of divalent Mn or Ni, the gap in r²SCAN with a U was mostly too narrow, by up to 1.8 eV.", "r²SCAN+U can choose the wrong magnetic order, or give one to a crystal that really has none."], "caution": "Some of these results are doubtful; see the notes after them.", "values": {"has_imaginary_modes": true, "most_imaginary_frequency_cm-1": -494, "most_imaginary_at": "Γ", "highest_frequency_cm-1": 3571, "optical_frequencies_at_gamma_cm-1": [-494, 78, 85, 93, 130, 131, 136, 142, 146, 159, 176, 190, 196, 210, 215, 219, 224, 241, 269, 274, 288, 297, 331, 347, 373, 402, 418, 461, 629, 634, 686, 700, 700, 713, 756, 793, 803, 810, 826, 857, 864, 871, 902, 912, 977, 1000, 1075, 1092, 1273, 1416, 1479, 1518, 1524, 1649, 1664, 1669, 1681, 1690, 3123, 3132, 3252, 3261, 3298, 3309, 3528, 3531], "highest_longitudinal_frequency_at_gamma_cm-1": 3571, "frequencies_at_zone_boundary_cm-1": {"q = (1/2, 1/2, 1/2)": [-437, 64, 79, 85, 88, 95, 108, 116, 124, 126, 141, 145, 162, 173, 179, 194, 197, 219, 229, 233, 239, 272, 284, 300, 306, 324, 337, 378, 394, 419, 458, 632, 656, 688, 703, 715, 744, 750, 798, 799, 819, 835, 851, 856, 866, 904, 939, 954, 997, 1075, 1091, 1278, 1442, 1482, 1527, 1558, 1650, 1662, 1676, 1680, 1684, 3139, 3142, 3258, 3259, 3304, 3322, 3534, 3551], "q = (1/2, 1/2, 0)": [-417, 63, 80, 82, 90, 100, 108, 123, 126, 136, 136, 148, 156, 162, 168, 197, 206, 223, 231, 237, 249, 249, 281, 282, 320, 320, 350, 376, 401, 433, 458, 618, 657, 685, 696, 703, 728, 752, 804, 804, 812, 844, 854, 860, 871, 902, 937, 944, 1004, 1078, 1089, 1278, 1431, 1486, 1527, 1545, 1646, 1661, 1672, 1687, 1689, 3130, 3152, 3262, 3265, 3295, 3310, 3533, 3556], "q = (1/2, 0, 1/2)": [-386, 57, 75, 85, 98, 103, 104, 109, 134, 136, 144, 144, 168, 168, 175, 188, 209, 212, 222, 235, 257, 269, 280, 306, 308, 318, 328, 385, 397, 432, 462, 630, 633, 692, 700, 705, 705, 786, 794, 802, 812, 830, 856, 871, 880, 903, 919, 934, 1023, 1080, 1090, 1277, 1447, 1493, 1527, 1548, 1658, 1659, 1672, 1674, 1694, 3130, 3132, 3257, 3266, 3291, 3329, 3536, 3549], "q = (0, 1/2, 1/2)": [-384, 57, 73, 89, 95, 95, 98, 113, 118, 131, 133, 152, 155, 163, 187, 206, 208, 217, 228, 232, 242, 260, 278, 293, 296, 307, 348, 379, 399, 412, 463, 624, 646, 690, 697, 702, 713, 754, 800, 810, 826, 846, 849, 861, 875, 912, 934, 938, 1003, 1073, 1092, 1274, 1417, 1495, 1520, 1558, 1651, 1670, 1670, 1678, 1712, 3122, 3168, 3253, 3262, 3312, 3352, 3526, 3533], "q = (0, 0, 1/2)": [-326, 61, 69, 76, 87, 90, 112, 112, 123, 127, 139, 150, 160, 166, 185, 194, 216, 218, 227, 237, 254, 263, 265, 278, 310, 338, 372, 384, 411, 432, 457, 632, 647, 695, 699, 702, 742, 775, 784, 801, 812, 824, 860, 866, 870, 906, 951, 955, 996, 1078, 1090, 1274, 1416, 1483, 1518, 1536, 1659, 1660, 1668, 1682, 1692, 3123, 3146, 3259, 3262, 3299, 3334, 3528, 3534], "q = (0, 1/2, 0)": [-247, 55, 76, 84, 88, 95, 113, 116, 126, 127, 143, 152, 168, 175, 180, 191, 201, 207, 224, 238, 240, 269, 279, 301, 306, 324, 341, 385, 387, 431, 462, 627, 648, 697, 699, 702, 717, 787, 789, 816, 818, 848, 857, 858, 879, 924, 933, 950, 995, 1076, 1091, 1275, 1412, 1494, 1543, 1546, 1645, 1667, 1673, 1675, 1698, 3126, 3151, 3260, 3270, 3290, 3333, 3528, 3533], "q = (1/2, 0, 0)": [-224, 65, 71, 77, 78, 87, 102, 120, 122, 135, 141, 161, 162, 169, 188, 203, 203, 226, 230, 239, 252, 257, 282, 292, 313, 323, 350, 383, 414, 422, 464, 633, 648, 690, 703, 712, 727, 790, 796, 815, 835, 843, 856, 860, 863, 899, 945, 959, 1016, 1073, 1093, 1279, 1432, 1482, 1525, 1574, 1655, 1656, 1675, 1677, 1690, 3127, 3137, 3253, 3266, 3293, 3317, 3535, 3551]}, "dispersion_cm-1": {"(ζ, 0, 0)": {"ζ = 0": [-45, 0, 0, 0, 78, 86, 93, 131, 135, 136, 141, 159, 174, 187, 190, 210, 213, 215, 219, 241, 269, 272, 274, 288, 300, 331, 373, 402, 416, 461, 507, 634, 659, 687, 700, 705, 756, 778, 803, 810, 825, 830, 863, 864, 871, 902, 945, 981, 1000, 1076, 1092, 1277, 1416, 1518, 1524, 1532, 1659, 1664, 1669, 1681, 1695, 3123, 3143, 3252, 3261, 3298, 3319, 3528, 3557], "ζ = 1/4*": [-138, 47, 48, 71, 79, 86, 93, 125, 129, 135, 147, 152, 163, 179, 192, 204, 208, 224, 225, 241, 257, 263, 283, 290, 297, 330, 370, 404, 411, 442, 472, 632, 654, 691, 698, 708, 740, 784, 796, 809, 830, 840, 858, 862, 869, 907, 950, 957, 1008, 1080, 1090, 1278, 1424, 1493, 1525, 1560, 1655, 1661, 1672, 1681, 1692, 3125, 3140, 3252, 3264, 3295, 3319, 3532, 3554], "ζ = 1/2": [-224, 65, 71, 77, 78, 87, 102, 120, 122, 135, 141, 161, 162, 169, 188, 203, 203, 226, 230, 239, 252, 257, 282, 292, 313, 323, 350, 383, 414, 422, 464, 633, 648, 690, 703, 712, 727, 790, 796, 815, 835, 843, 856, 860, 863, 899, 945, 959, 1016, 1073, 1093, 1279, 1432, 1482, 1525, 1574, 1655, 1656, 1675, 1677, 1690, 3127, 3137, 3253, 3266, 3293, 3317, 3535, 3551]}, "(0, ζ, 0)": {"ζ = 0": [-241, 0, 0, 0, 78, 91, 95, 130, 135, 141, 146, 147, 159, 180, 190, 196, 213, 215, 220, 236, 241, 269, 288, 297, 308, 331, 370, 382, 402, 420, 461, 634, 634, 687, 700, 702, 756, 786, 793, 803, 810, 849, 860, 864, 871, 902, 917, 978, 1000, 1075, 1092, 1274, 1416, 1509, 1518, 1538, 1649, 1664, 1670, 1681, 1701, 3123, 3146, 3261, 3269, 3298, 3327, 3528, 3532], "ζ = 1/4*": [-245, 34, 49, 73, 85, 87, 95, 127, 129, 136, 145, 151, 158, 171, 189, 196, 207, 214, 220, 237, 246, 266, 283, 300, 308, 329, 355, 380, 394, 427, 461, 627, 644, 692, 699, 702, 736, 786, 790, 805, 820, 851, 855, 862, 875, 911, 925, 967, 998, 1076, 1091, 1275, 1414, 1499, 1533, 1541, 1646, 1668, 1669, 1679, 1699, 3125, 3148, 3261, 3269, 3295, 3330, 3528, 3533], "ζ = 1/2": [-247, 55, 76, 84, 88, 95, 113, 116, 126, 127, 143, 152, 168, 175, 180, 191, 201, 207, 224, 238, 240, 269, 279, 301, 306, 324, 341, 385, 387, 431, 462, 627, 648, 697, 699, 702, 717, 787, 789, 816, 818, 848, 857, 858, 879, 924, 933, 950, 995, 1076, 1091, 1275, 1412, 1494, 1543, 1546, 1645, 1667, 1673, 1675, 1698, 3126, 3151, 3260, 3270, 3290, 3333, 3528, 3533]}, "(0, 0, ζ)": {"ζ = 0": [-330, 0, 0, 0, 78, 90, 104, 130, 135, 141, 142, 146, 159, 186, 190, 197, 211, 215, 224, 228, 241, 269, 275, 288, 297, 331, 372, 402, 413, 427, 461, 634, 646, 687, 700, 703, 743, 756, 796, 803, 810, 827, 864, 868, 871, 902, 929, 977, 1000, 1076, 1092, 1274, 1416, 1480, 1518, 1537, 1655, 1664, 1669, 1681, 1692, 3123, 3146, 3260, 3261, 3298, 3336, 3528, 3535], "ζ = 1/4*": [-328, 35, 42, 70, 82, 89, 103, 115, 123, 142, 146, 150, 162, 172, 184, 196, 213, 221, 226, 235, 241, 267, 276, 280, 302, 337, 372, 390, 414, 429, 459, 633, 647, 691, 699, 704, 743, 766, 787, 807, 810, 825, 858, 864, 879, 903, 937, 969, 998, 1077, 1091, 1274, 1416, 1482, 1518, 1536, 1657, 1662, 1669, 1681, 1692, 3123, 3146, 3258, 3262, 3298, 3335, 3528, 3535], "ζ = 1/2": [-326, 61, 69, 76, 87, 90, 112, 112, 123, 127, 139, 150, 160, 166, 185, 194, 216, 218, 227, 237, 254, 263, 265, 278, 310, 338, 372, 384, 411, 432, 457, 632, 647, 695, 699, 702, 742, 775, 784, 801, 812, 824, 860, 866, 870, 906, 951, 955, 996, 1078, 1090, 1274, 1416, 1483, 1518, 1536, 1659, 1660, 1668, 1682, 1692, 3123, 3146, 3259, 3262, 3299, 3334, 3528, 3534]}}, "density_of_states": {"bin_width_cm-1": 200, "percent_of_modes": [22, 18, 3, 12, 13, 4, 1, 6, 7, 0, 0, 0, 0, 0, 0, 3, 6, 3], "percent_imaginary": 1.5}, "mean_frequency_cm-1": null, "zero_point_energy_meV_per_atom": null, "vibrational_entropy_J_per_K_mol_atoms": null, "isochoric_heat_capacity_J_per_K_mol_atoms": null}, "structure": {"cell": {"a": 5.335, "b": 6.618, "c": 6.928, "alpha": 63.34, "beta": 90.42, "gamma": 72.32}, "sites": [["K", "1a", 0, 0, 0], ["Ni", "1h", 0.5, 0.5, 0.5], ["H", "1c", 0, 0.5, 0], ["H", "2i", -0.0076, 0.3398, 0.4243], ["H", "2i", 0.1997, 0.7941, 0.5956], ["H", "2i", 0.3641, 0.2536, 0.8734], ["H", "2i", 0.4238, 0.0855, 0.7559], ["C", "2i", 0.3695, 0.3086, 0.2053], ["O", "2i", 0.1381, 0.7321, 0.504], ["O", "2i", 0.1998, 0.3279, 0.0536], ["O", "2i", 0.2831, 0.4387, 0.2983], ["O", "2i", 0.3945, 0.8386, 0.7497], ["O", "2i", 0.4694, 0.2117, 0.7721]], "relaxed_in": "r²SCAN+U (U = 2.4 eV on Ni)", "starting_structure": "a calculated one from the Open Quantum Materials Database"}, "ground_state": {"method": "r²SCAN+U", "program": "our DFT code", "energy_above_hull_meV_per_atom": 0, "magnetic_order": "ferromagnetic", "kind_of_order_is_decided_in_this_method": false}, "notes_on_the_results": {"notes": ["There are imaginary modes at 8 of the 8 wavevectors that were calculated. The lowest calculated mode is 494i cm⁻¹ at Γ. It has 73% of its kinetic energy on H, 13% on C and 12% on O. H moves furthest. So the crystal would distort at 0 K, unless zero-point motion prevents it. Heat can make such a structure stable, which harmonic phonons can't show.", "The sums over the modes don't count as values, since they need every mode to be real. With every imaginary mode, which is 1.4% of all, taken as a real one of the same size, the sums over the zone give a mean frequency of 951 cm⁻¹, a zero-point energy of 176.9 meV per atom, and at 298 K an entropy of 13.6 and a heat capacity of 12.4 J/(K·mol of atoms). The lowest gap in the spectrum runs from 519 to 618 cm⁻¹.", "The forces are those of its calculated ferromagnetic order at 0 K.", "The remaining notes are on the crystal's structure and ground state.", "The magnetic order is undecided, since the lowest states are too close to rank with confidence.", "The gap depends on the order: in r²SCAN+U and on the same k-points, another state, with opposed spins and no net moment, has a gap that is 0.13 eV wider."]}, "run_times": {"this_property": ["Our DFT code, r²SCAN+U single point, 334 runs (spin-polarised): from 11 s (23 atoms, 64 k-points) to 44 s (46 atoms, 32 k-points) on 16 vCPUs, summing to 2.4 h.", "Our DFT code, PBEsol+U single point, 2 runs (23 atoms, spin-polarised): 6 s (60 k-points) and 19 s (210 k-points) on 16 vCPUs (AMD EPYC).", "Our DFT code, PBEsol+U relaxation (23 atoms, 60 k-points, spin-polarised, 8 steps): 20 s on 16 vCPUs (AMD EPYC).", "Our DFT code, PBEsol+U single point with band energies, 3 runs (23 atoms, 210 k-points, spin-polarised): from 19 s (bands at 192 k-points) to 21 s (bands at 45 k-points) on 16 vCPUs (AMD EPYC), summing to 61 s.", "Our DFT code, PBEsol+U DFPT permittivity and Born charges with their ground state (23 atoms, 60 k-points, further k-points of its own for the field's response, spin-polarised): 31 s on 16 vCPUs (AMD EPYC).", "phonopy, phonon spectrum and thermal properties from given force constants (23 atoms): 16 s on 4 vCPUs (AMD EPYC).", "phonopy, phonon density of states from given force constants (23 atoms): 8 s on 4 vCPUs (AMD EPYC).", "phonopy, phonon dispersion from given force constants (23 atoms): 2 s on 4 vCPUs (AMD EPYC).", "Together these used 39 vCPU-hours."]}}